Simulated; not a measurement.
{"formula": "Cr6GaAs", "space_group": "R-3", "property": "Bader charges", "method": {"name": "r²SCAN, with Bader's analysis of the density", "program": "our DFT code", "known_error": "In our tests on over 100 crystals, our DFT code's and VASP's mean charges of an element differed by 0.01 e in the median, and by about 0.3 e at most, in perchlorates, where our DFT code's match a calculation with all the electrons."}, "notes": ["A Bader charge is not an oxidation state: in a salt it's usually smaller, and in an alloy it also counts how the atoms share the space.", "Our own script averages the atoms' charges, and gives any maximum of the density on a bond between two like atoms of a non-metal or metalloid to those atoms.", "Electrons between the atoms, as in an electride, count as an atom's unless the density has a maximum there.", "The remaining notes are on the crystal's structure and ground state.", "r²SCAN puts the magnetic metals Cr, Fe and Co too low in energy beside many of their compounds, so one that has been made can seem unstable, most of all where that element is among its competing phases.", "r²SCAN can give a metal moments that are too large, or that the real one lacks, and can choose the wrong order.", "r²SCAN's large moments on Cr made several metals' volumes over 5% too large in our tests."], "values": {"mean_charges_e": {"Cr": 0.34, "Ga": -0.76, "As": -1.29}, "mean_basin_volumes_Å3": {"Cr": 13.1, "Ga": 17.4, "As": 20.5}}, "structure": {"cell": {"a": 6.922, "c": 8.409}, "sites": [["Cr", "18f", 0.0008, 0.274, 0.7517], ["Ga", "3a", 0, 0, 0], ["As", "3b", 0, 0, 0.5]], "relaxed_in": "r²SCAN", "starting_structure": "a calculated one, made by putting other elements into a structure from the Materials Project or the Crystallography Open Database and relaxing it with the learned potential PET-OMat"}, "ground_state": {"method": "r²SCAN", "program": "our DFT code", "energy_above_hull_meV_per_atom": 165, "magnetic_order": "antiferromagnetic"}, "notes_on_the_results": {"notes": ["The remaining notes are on the crystal's structure and ground state.", "The crystal's relaxation began in space group Pm-3 with 8 atoms in the primitive cell, and didn't keep that symmetry."]}, "run_times": {"this_property": ["Our DFT code, r²SCAN single point with Bader charges (8 atoms, 686 k-points, spin-polarised): 54 s on 16 vCPUs (AMD EPYC)."]}}